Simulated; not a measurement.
{"formula": "Na2LiAsBr6", "space_group": "R3", "property": "electric field gradients and quadrupole couplings", "method": {"name": "r²SCAN+rVV10", "program": "dft", "known_error": "In our tests on 74 crystals, 83 quadrupole couplings of various elements lay typically 10% from the measured ones, and within 25% four times in five, though small ones can be far off."}, "notes": ["The gradients are for atoms at rest. Vzz is the tensor's principal value of largest size. A coupling is the size of eQVzz/h, for the isotope's tabulated quadrupole moment Q (Stone, IAEA, INDC(NDS)-0833, 2021). A site's number counts its element's sites in the structure's order.", "The remaining notes are on the crystal's structure and ground state.", "The gap of a halide in r²SCAN+rVV10 is typically 25 to 35% too narrow, by our tests."], "structure": {"cell": {"a": 6.879, "c": 20.487}, "sites": [["Na", "3a", 0, 0, 0], ["Na", "3a", 0, 0, 0.4991], ["Li", "3a", 0, 0, 0.1702], ["As", "3a", 0, 0, 0.8259], ["Br", "9b", 0.0108, 0.3521, 0.4201], ["Br", "9b", 0.0107, 0.6476, 0.5713]], "relaxed_in": "r²SCAN+rVV10", "starting_structure": "a calculated one from the Alexandria database"}, "values": {"sites": {"Na1": {"Vzz_1e21_V_per_m2": -0.16, "asymmetry": 0.0, "isotope": "23Na", "quadrupole_coupling_size_MHz": 0.402, "highest_NQR_line_MHz": 0.201}, "Na2": {"Vzz_1e21_V_per_m2": 0.104, "asymmetry": 0.0, "isotope": "23Na", "quadrupole_coupling_size_MHz": 0.262, "highest_NQR_line_MHz": 0.131}, "Li": {"Vzz_1e21_V_per_m2": 0.018, "asymmetry": 0.0, "isotope": "7Li", "quadrupole_coupling_size_MHz": 0.017, "highest_NQR_line_MHz": 0.009}, "As": {"Vzz_1e21_V_per_m2": -0.28, "asymmetry": 0.0, "isotope": "75As", "quadrupole_coupling_size_MHz": 2.11, "highest_NQR_line_MHz": 1.06}, "Br1": {"Vzz_1e21_V_per_m2": 29.0, "asymmetry": 0.08, "Vzz_axis": "towards a neighbouring As", "isotope": "79Br", "quadrupole_coupling_size_MHz": 217, "highest_NQR_line_MHz": 108}, "Br2": {"Vzz_1e21_V_per_m2": 25.4, "asymmetry": 0.22, "Vzz_axis": "towards a neighbouring As", "isotope": "79Br", "quadrupole_coupling_size_MHz": 190, "highest_NQR_line_MHz": 95.5}}}, "ground_state": {"method": "r²SCAN+rVV10", "program": "dft", "energy_above_hull_meV_per_atom": 37, "magnetic_order": "none"}, "notes_on_the_results": {"notes": ["By Löwdin's projections, Br1's p orbital along the axis of Vzz holds 1.62 electrons, and the two across it 1.93 each on average; Br2's p orbital along the axis of Vzz holds 1.64 electrons, and the two across it 1.93 each on average. These counts move charge from anions to cations, so they compare only between sites with like neighbours, and to about 0.03 electron. In our tests such counts followed large changes of a gradient, but not always those of about 10%."]}, "run_times": {"this_property": ["r²SCAN+rVV10 single point with electric field gradients (10 atoms, 196 k-points): 14 s on 16 vCPUs (Intel Xeon).", "r²SCAN+rVV10 single point (10 atoms, 196 k-points): 20 s on 16 vCPUs (Intel Xeon).", "Together these used 9.1 vCPU-minutes."]}}